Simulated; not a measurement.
{"formula": "TaCoSn", "space_group": "F-43m", "property": "point defect", "of": {"defect": "Ge on Sn's site"}, "method": {"name": "HSE06 supercell at one k-point, with the atoms held where r²SCAN left them after a search in PBEsol, and corrected for its size", "program": "VASP 6.6.1, with our DFT code for the band gap and the permittivities, and pydefect 0.10.1 for the correction"}, "notes": ["An electron that might trap itself beside it wasn't sought. Only the nearest neighbours are listed, so longer bonds may be left out.", "HSE06 may make the gap of a non-magnetic compound of Co far too wide, as it does pyrite's by over 1 eV, so levels may lie nearer one edge or both than is given.", "The remaining notes are on the crystal's structure and ground state.", "In an intermetallic compound, boride, carbide or silicide of a transition metal, the gap in r²SCAN can be too wide as well as too narrow."], "structure": {"cell": {"a": 5.919}, "sites": [["Ta", "4a", 0, 0, 0], ["Co", "4c", 0.25, 0.25, 0.25], ["Sn", "4b", 0.5, 0.5, 0.5]], "relaxed_in": "r²SCAN", "starting_structure": "a calculated one from the Materials Cloud three-dimensional crystals database, as copied in the data set Massive Atomic Diversity"}, "values": {"host_band_gap_eV": 1.52, "stable_charges": [0], "transition_levels": []}, "ground_state": {"method": "r²SCAN", "program": "our DFT code", "energy_above_hull_meV_per_atom": 0, "magnetic_order": "none"}, "notes_on_the_results": {"notes": ["Charges from +2 to −2 were calculated, in a supercell of 48 atoms whose images lie 10.3 Å apart. There, at one mean-value k-point, away from Γ, VASP relaxed 15 defect structures with PBEsol, and then, with r²SCAN, the best at each charge that the defect held. A relaxation stops, often at its first step in the second functional, once it is predicted to gain under 4 meV more in the first or 8 meV in the second, and that gain is counted. One that runs out of steps may have up to 50 meV left. The size correction (after Kumagai and Oba) uses a static permittivity of 29.", "VASP then ran HSE06 on one of the defect's structures and on the perfect cell, with the atoms held. Those are the states that were stable in r²SCAN or might become so, and the hybrid hasn't tested any other charge. The valence-band top is the perfect cell's highest level, moved by r²SCAN's step from its k-point to the true top, and the gap of 1.5 eV is HSE06's by our DFT code. These values leave out spin–orbit coupling, which narrows the ground state's gap by 0.02 eV.", "The defect is neutral at every Fermi level, with no level found in the gap. No positive state was found to be stable in the gap. No negative state was found to be stable in the gap.", "Counting from the valence-band top, the study from r²SCAN's energies, in the same gap, has no level in the gap.", "At a charge of 0, it has 4 Co at 2.49 Å and 6 Ta at 2.91 Å, where Sn had 4 Co at 2.56 Å and 6 Ta at 2.96 Å."], "on_the_method": {"known_error": "This sort of defect wasn't checked systematically, but donors' levels deeper than 0.1 eV were 0.3 eV from measured ones on average, and anion vacancies' 0.5 eV."}}, "run_times": {"this_property": ["Our DFT code, r²SCAN single point (3 atoms, 6×6×6 k-mesh): 5 s on 4 vCPUs (Intel Xeon).", "Our DFT code, HSE06 single point with band energies (3 atoms, 7×7×7 k-mesh, bands at 4 k-points): 23 s on 16 vCPUs (Intel Xeon).", "Our DFT code, r²SCAN single point with band energies (3 atoms, 7×7×7 k-mesh, bands at 4 k-points): 5 s on 4 vCPUs (Intel Xeon).", "Our DFT code, r²SCAN DFPT Γ-point phonons, permittivity and Born charges with their ground state (3 atoms, 7×7×7 k-mesh, further k-points of its own for the field's response): 10 s on 4 vCPUs (Intel Xeon).", "pydefect, finite-size charge corrections, 12 runs: 2 to 3 s each on 4 vCPUs (AMD EPYC), summing to 28 s.", "Its runs, timed or not, include those on the perfect crystal, and the semilocal search for the defect's structures."]}}